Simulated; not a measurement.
{"formula": "SrFeRhO6", "space_group": "P312", "property": "magnetic ground state among collinear orders", "method": {"name": "r²SCAN+U (U = 2.5 eV on Fe)", "program": "dft", "known_error": "On oxides and halides with a U in our tests, it told rightly whether a magnet has a net moment or is an antiferromagnet in 158 of 184, missed measured ordered moments by 0.3 μB on average, and gave an order to 10 of 11 that really have none. Its competing phases and elements may have used any of our builds. Put on one zero, their energies agreed within 0.13 meV per atom in nine of ten, but about one magnetic run in fifty ended in another state."}, "notes": ["The moments are spins alone, and a site's is that within a sphere whose radius is about 0.4 of its atom's shortest bond. That holds only a third to three quarters of a 4d or 5d ion's spin."], "caution": "Some of these results are doubtful; see the notes after them.", "values": {"magnetic_order": "antiferromagnetic", "kind_of_order_is_decided_in_this_method": true, "net_moment_μB_per_formula_unit": 0.0, "site_moments_μB": {"Fe": [2.72, -2.72], "Rh": [0.91, -0.91], "O": [0.12, -0.12]}, "list_of_orders": [{"order": "the ground state's order (spins opposed in all of the Fe–Rh pairs at 2.90 Å and all of the Fe–Fe pairs at 5.40 Å)", "energy_meV_per_magnetic_atom": -16.4}, {"order": "spins opposed in all of the Fe–Rh pairs at 2.90 Å and half of the Fe–Fe pairs at 5.40 Å", "energy_meV_per_magnetic_atom": -15.7}, {"order": "Fe opposed to Rh (spins opposed in all of the Fe–Rh pairs at 2.90 Å and none of the Fe–Fe pairs at 5.40 Å)", "energy_meV_per_magnetic_atom": -15.1}, {"order": "parallel spins", "energy_meV_per_magnetic_atom": 0}]}, "structure": {"cell": {"a": 5.058, "c": 5.317}, "sites": [["Sr", "1a", 0, 0, 0], ["Fe", "1d", "1/3", "2/3", 0.5], ["Rh", "1f", "2/3", "1/3", 0.5], ["O", "6l", 0.0121, 0.3897, 0.6983]], "relaxed_in": "r²SCAN+U (U = 2.5 eV on Fe)", "starting_structure": "a calculated one from the Alexandria database"}, "ground_state": {"method": "r²SCAN+U", "program": "dft", "energy_above_hull_meV_per_atom": 98}, "notes_on_the_results": {"notes": ["By their coarse meshes of k-points, the list's energies can be several meV off.", "The crystal's relaxation began in space group C2 with 9 atoms in the primitive cell, and ended within 0.03 Å of the higher symmetry of space group P312.", "Spins are opposed in all of the Fe–Rh pairs at 2.92 Å.", "This is the lowest state found from 17 collinear starts. The list's distances and energies, per Fe or Rh atom, are from rougher runs with fewer k-points, on the structure relaxed from parallel spins. With the two compared states relaxed and with the full k-points, this state lies 51 meV per Fe or Rh atom below parallel spins. The list leaves out further states, from −3.4 up. In the list, the state at −15.1 is a metal.", "This order ends lower than in the list, after a relaxation that strains the crystal by up to 1.6% and shifts atoms by up to 0.07 Å.", "The electrons with a U may settle in several states, and this is the lowest that a search found in this cell.", "The crystal has moments on Rh, which has no U, and in our tests on such compounds the gap in r²SCAN+U was typically a third of HSE06's.", "The ground state leaves out spin–orbit coupling, which is strong on Rh, and can change or remove the moments, and with them the order and any gap."]}}